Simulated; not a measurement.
{"formula": "Al6C3N2", "space_group": "R-3m", "property": "point defect", "of": {"defect": "C vacancy", "site": ["C", "6c", 0, 0, 0.1349]}, "method": {"name": "r²SCAN supercell at one k-point, searched from several starting structures in PBEsol, relaxed in VASP, given its energies by single points in our DFT code, corrected for its size, and set against HSE06's band edges", "program": "VASP 6.6.1 for the supercells' structures, with our DFT code for their energies, our DFT code for the band edges and the permittivity, and pydefect 0.10.1 for the correction", "known_error": "Seven anion vacancies' levels were 0.6 eV from measured ones on average; formation energies were 0.5 eV off for Schottky and Frenkel pairs, nearly all in halides, and a like calculation of neutral oxygen vacancies was 0.8 eV off; those tests had no host whose gap r²SCAN closes. All those tests but the oxygen vacancies' had VASP's energies for the supercells, and not our DFT code's. The cells weren't relaxed again in our DFT code, which would usually change the energies only slightly."}, "caution": "Some of these results are doubtful; see the notes after them.", "structure": {"cell": {"a": 3.257, "c": 40.257}, "sites": [["Al", "6c", 0, 0, 0.0873], ["Al", "6c", 0, 0, 0.1893], ["Al", "6c", 0, 0, 0.3087], ["C", "3a", 0, 0, 0], ["C", "6c", 0, 0, 0.1349], ["N", "6c", 0, 0, 0.2636]], "relaxed_in": "r²SCAN", "starting_structure": "a measured one from the Crystallography Open Database"}, "values": {"host_band_gap_eV": 0.41, "stable_charges": [2, 1], "further_charges_may_be_stable": true, "transition_levels": [{"charges": "+2/+1", "above_valence_band_eV": null, "below_conduction_band_eV": null}], "formation_energy_with_fermi_level_at_valence_band_top_eV": {"+2": -0.27, "+1": null}, "formation_energy_with_fermi_level_in_mid_gap_eV": 0.13, "growth_for_these_energies": {"favours_the_defect": "most", "chemical_potentials_from_elements_at_0_K_eV": {"C": -0.51}, "in_equilibrium_with": ["the phases into which the crystal would decompose, in its place", "elemental Al", "solid AlN from the Materials Project"]}, "opposite_growth": {"chemical_potentials_from_elements_at_0_K_eV": {"C": 0.0}, "in_equilibrium_with": ["the phases into which the crystal would decompose, in its place", "elemental C"], "adds_to_formation_energy_eV": 0.51}}, "ground_state": {"method": "r²SCAN", "program": "our DFT code", "energy_above_hull_meV_per_atom": 101, "magnetic_order": "none"}, "notes_on_the_results": {"notes": ["Charges from +4 to +2 were calculated, in a supercell of 99 atoms whose images lie 9.8 Å apart. There, at one mean-value k-point, away from Γ, VASP relaxed six defect structures with PBEsol, and then, with r²SCAN, the best at each charge that the defect held. A relaxation stops, often at its first step in the second functional, once it is predicted to gain under 4 meV more in the first or 8 meV in the second, and that gain is counted. One that runs out of steps may have up to 50 meV left. The size correction (after Kumagai and Oba) uses a static permittivity of 12.2 to 13.2 by axis, from our DFT code's perturbation theory with r²SCAN. That functional gives this crystal next to no gap, so the permittivity is a rough one, from a coarse k-mesh that avoids the points of high symmetry, and with the response to a field in HSE06. Of two sites it is on the one that is lowest at a charge of +4, by 3.04 eV in PBEsol. Its other charges were started only there, and on another site its levels may differ.", "Aligned by the mean electrostatic potential, HSE06's valence-band top lies 0.47 eV below r²SCAN's, and its conduction-band bottom 0.08 eV below r²SCAN's, whose gap is 0.02 eV with the supercell's settings. Since its bands meet or nearly do, r²SCAN's edges needn't be the same states as HSE06's, so whatever rests on them is rough. Unless it is said below, a deep level stays put while those edges move, so its depth changes by that edge's shift.", "The formation energies and levels are from single points in our DFT code with r²SCAN, at the same k-point, on the structures that VASP relaxed: the perfect cell's and the defect's at a charge of +2. The elements' energies are our DFT code's too, as the chemical potentials are. The structures, the spins, the orbitals that decide which states count and the band masses are VASP's. So are r²SCAN's own gap and band edges above.", "The level (+2/+1) isn't settled: at a charge of +1, not every starting structure settled in the search for a distortion that traps its electron. It isn't known whether the defect can turn negative.", "At a charge of +2, its 5 nearest Al (at first 1.92 to 2.19 Å away) move by up to 0.4 Å outwards.", "These energies put the crystal 101 meV per atom above its competing phases of other formulas, so it is taken as level with them, which narrows the chemical potentials' range or fixes them.", "These further numbers aren't settled. With a calculated band mass of 0.43 free-electron masses, a hydrogen-like model would bind the electron at a charge of +1 by roughly 0.14 eV.", "Whether a charge more negative than +1 is stable isn't known, since that turns on an energy that this method can't give.", "These numbers aren't settled, and are only for information. With the Fermi level at the valence-band top, the formation energy came out at −0.01 eV or less at a charge of +1 and 0.36 eV or less at 0. A bound isn't a run's energy, but that of the next charge with a weakly bound carrier added.", "N₂ is taken as no richer than at 1000 K and 1 bar, and all else is at 0 K. With the Fermi level less than 0.14 eV above the valence-band top its energy is below zero, so it would form until it had pushed the Fermi level back. No growth is in equilibrium with so unstable a crystal. Its own atoms' chemical potentials are on average 0.10 eV higher than those that are used, and one element's may be several times that, which would shift the formation energies, but not the levels.", "With so narrow a gap in r²SCAN the bands are far from parabolic, so the band mass is rough, and so is a shallow level's depth.", "The remaining notes are on the crystal's structure and ground state.", "The ground state's bands, in r²SCAN, touch or overlap only slightly, and that functional can close a real gap."]}, "run_times": {"this_property": ["Our DFT code, r²SCAN single point, 3 runs: from 5 s (11 atoms, 100 k-points) to 38 s (98 atoms, 1 k-point, charged cell) on 4 vCPUs, summing to 69 s.", "Our DFT code, HSE06 single point (11 atoms, 128 k-points): 14 s on 16 vCPUs (AMD EPYC).", "Our DFT code, r²SCAN single point with band energies (11 atoms, 196 k-points, bands at 4 k-points): 6 s on 4 vCPUs (AMD EPYC).", "Our DFT code, r²SCAN DFPT permittivity and Born charges with their ground state (11 atoms, 100 k-points): 41 s on 16 vCPUs (AMD EPYC).", "Our DFT code, HSE06 DFPT permittivity and Born charges with their ground state (11 atoms, 100 k-points): 31 min on 16 vCPUs (AMD EPYC).", "Our DFT code, r²SCAN DFPT Γ-point phonons with their ground state (11 atoms, 100 k-points): 2.1 min on 16 vCPUs (AMD EPYC).", "pydefect, finite-size charge corrections, 7 runs: 2 to 4 s each on 4 vCPUs (AMD EPYC), summing to 21 s.", "Its runs, timed or not, include those on the perfect crystal, and any on an element, but not those behind its hull of competing phases."]}}